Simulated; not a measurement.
{"formula": "KCrF3", "space_group": "P4/mmm", "property": "orbital make-up of the electronic states", "method": {"name": "r²SCAN+U (U = 1 eV on Cr), with Löwdin's projections of the states", "program": "our DFT code", "known_error": "In our tests on eleven compounds of Cr to Ni, VASP's U, which acts on other orbitals than our DFT code's, gave the d states 1 to 9 points more of the valence edge, in one made the lowest empty state another band's, and moved the d states' centre up by up to 0.4 eV and the anion's p down by up to 0.6 in the five where those were compared, while another choice of orbitals often changes a share by 10 to 60% of itself."}, "notes": ["Our DFT code projects the states on free atoms' orbitals, made orthogonal by Löwdin's method, and our own script averages over energy, so counts and shares are approximate.", "A shell's centre is the mean energy of the middle 80% of its filled states, over all its element's atoms, and its marks are the means around their 10% and 90% points. Its count includes its share of the bonds, so a formally empty shell has one too.", "What a shell has below the lowest energy that is counted, as in the 2s bands of N, O and F, is left out, so its count can be short.", "Energies are from the valence-band top, and states are counted down to −12 eV, or −17 for K 3p. A shell may have gaps between its marks, so its centre is a mean and needn't be a level. Weight in a distant band can pull a mark far out, and the centre too.", "The U lowers the filled states of the shell that it acts on and raises the empty ones, so these figures depend on its size.", "The shares of the highest filled and the lowest empty state are means over any states that are degenerate with them. Those within 0.3 eV can differ, since a flatter band nearby can outweigh that state.", "The rest of the states lies in shells that aren't named, such as most elements' outer s, or in no orbital, as between the atoms. Most metals' empty p shells aren't projected on, so their neighbours' counts and shares take in part of that weight.", "The remaining notes are on the crystal's structure and ground state.", "A measured crystal that otherwise matches it is reported with a distortion to a lower symmetry, which the calculated one lacks.", "In our tests on five chlorides and bromides, the gap in r²SCAN with a U was up to 1.5 eV too narrow. We have tested no fluoride, whose gap may be several eV too narrow.", "r²SCAN+U can choose the wrong magnetic order, or give one to a crystal that really has none."], "caution": "The crystal's structure or ground state is in some doubt; see the notes after the results.", "values": {"filled_shells": {"K 3p": {"electrons_per_atom": 6.0, "centre_eV": -14.6, "lower_mark_eV": -14.7, "upper_mark_eV": -14.5}, "Cr 3d": {"electrons_per_atom": 4.3, "centre_eV": -2.03, "lower_mark_eV": -7.1, "upper_mark_eV": -0.1}, "F 2p": {"electrons_per_atom": 5.7, "centre_eV": -6.38, "lower_mark_eV": -7.9, "upper_mark_eV": -5.0}}, "shares_within_0.3_eV_of_the_valence_band_top_percent": {"Cr 3d": 81, "F 2p": 13, "the rest": 6}, "shares_within_0.3_eV_of_the_conduction_band_bottom_percent": {"Cr 3d": 84, "F 2p": 8, "the rest": 7}, "shares_of_the_highest_filled_state_percent": {"Cr 3d": 80, "F 2p": 15, "the rest": 5}, "shares_of_the_lowest_empty_state_percent": {"Cr 3d": 88, "F 2p": 4, "the rest": 8}}, "structure": {"cell": {"a": 3.988, "c": 4.566}, "sites": [["K", "1a", 0, 0, 0], ["Cr", "1d", 0.5, 0.5, 0.5], ["F", "1c", 0.5, 0.5, 0], ["F", "2e", 0, 0.5, 0.5]], "relaxed_in": "r²SCAN+U (U = 1 eV on Cr)", "starting_structure": "a calculated one from the Materials Project"}, "ground_state": {"method": "r²SCAN+U", "program": "our DFT code", "energy_above_hull_meV_per_atom": 76, "magnetic_order": "antiferromagnetic"}, "notes_on_the_results": {"notes": ["The highest energy at which K 3p holds most of the states is −14.47 eV, and the next band begins 5.55 eV above that.", "The remaining notes are on the crystal's structure and ground state.", "Another structure of this formula, a measured one (COD 4124106) in space group C2/m, lies 33 meV per atom below the crystal.", "The lowest calculated mixture of competing phases rests on the fitted energy of Cr, with which that metal's compounds are usually off by 0.1 eV for each of its atoms, and seldom by over 0.3. Alloys and other metal-rich compounds of Cr are left out in r²SCAN+U, and one of them might lower the mixture.", "In rougher runs, whose k-points may differ, another magnetic order lies only 1.5 meV per Cr above the one that is given, and has a gap in r²SCAN+U that is about 0.4 eV narrower.", "The electrons with a U may settle in several states, and this is the lowest that a search found in this cell."]}, "run_times": {"this_property": ["Our DFT code, r²SCAN+U single point with density of states (10 atoms, 6×6×6 k-mesh, 12×12×12 k-mesh for the density of states, spin-polarised): 20 s on 16 vCPUs (AMD EPYC)."]}}